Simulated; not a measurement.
{"formula": "VO2", "space_group": "P4_2/mnm", "property": "magnetocrystalline anisotropy and orbital moments", "method": {"name": "r²SCAN with spin–orbit coupling, by second variation with a local stand-in for r²SCAN's exchange–correlation kernel in the spins' response", "program": "dft", "known_error": "On insulators with first-row d³ or high-spin d⁵ ions in our tests, it missed the measured anisotropy by up to 0.35 meV per magnetic atom."}, "notes": ["The finest k-mesh has 5,488 points, with 45 empty bands and a smearing of 0.1 eV.", "The remaining notes are on the crystal's structure and ground state.", "A measured crystal that otherwise matches it is reported with a distortion to a lower symmetry, which the calculated one lacks.", "r²SCAN+U can choose the wrong magnetic order, or give one to a crystal that really has none.", "A U can give moments to a compound with one d electron that really has none, as it does the metal SrVO₃, and VO₂, whose ions really pair."], "caution": "Some of these results are doubtful; see the notes after them.", "structure": {"cell": {"a": 4.44, "c": 2.991}, "sites": [["V", "2a", 0, 0, 0], ["O", "4f", 0.2982, 0.2982, 0]], "relaxed_in": "r²SCAN+U (U = 1 eV on V)", "starting_structure": "a calculated one from the Materials Project"}, "values": {"anisotropy_constant_MJ_per_m3": null}, "ground_state": {"method": "r²SCAN+U", "program": "dft", "energy_above_hull_meV_per_atom": 0, "magnetic_order": "ferromagnetic"}, "notes_on_the_results": {"notes": ["None of the figures below is given as a value, since r²SCAN loses the gap that the crystal has in its ground state.", "Spin–orbit coupling is added to the collinear state by second variation. In r²SCAN the spin moments within atomic spheres are V 0.85, O −0.05 μB. This calculation leaves out the U, so its moments and gap differ from the ground state's. The net spin moment gives μ₀M = 0.40 T.", "The spins come out lying in the plane at right angles to c. Along c they cost 0.0032 meV per magnetic atom more, so K = −0.0173 MJ/m³, to within about 0.0029 from the k-points and their smearing.", "Orbital moments within atomic spheres, in second variation, with the spins along c and then along a, and positive where parallel to the atom's spin: V −0.021 and −0.024 μB."]}, "run_times": {"this_property": ["r²SCAN single point with force-theorem magnetic anisotropy, 2 runs (6 atoms, spin-polarised): 61 s (250 k-points) and 87 s (686 k-points) on 4 vCPUs.", "r²SCAN single point with force-theorem magnetic anisotropy (6 atoms, 686 k-points, 5,488-point k-mesh for the non-self-consistent bands, spin-polarised): 72 s on 16 vCPUs (AMD EPYC).", "pymatgen, Ewald sums of magnetic dipoles: 1 s on 4 vCPUs (AMD EPYC).", "Together these used 29 vCPU-minutes."]}}